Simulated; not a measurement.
{"formula": "NaV2O5", "space_group": "Pmmn", "property": "relaxed structure and ground state", "method": {"name": "r²SCAN", "program": "dft", "in_general": "The crystal is relaxed with density functional theory in a plane-wave PAW code, using r²SCAN, a meta-GGA functional, with spin. DFT starts from a learned potential's guess (PET-MAD or PET-OMat) where that lies near the starting structure, and from the starting structure too where the guess goes far. A few collinear magnetic orders are tried wherever a moment survives, and the relaxation keeps the starting symmetry unless such an order lowers it. All this is at 0 K, for perfectly ordered crystals, without zero-point energy, spin–orbit coupling, a Hubbard U or long-range dispersion forces."}, "structure": {"origin_choice": 2, "cell": {"a": 3.587, "b": 11.25, "c": 4.81}, "sites": [["Na", "2a", 0.25, 0.25, 0.1391], ["V", "4e", 0.25, 0.5988, 0.3915], ["O", "2b", 0.25, 0.75, 0.5189], ["O", "4e", 0.25, 0.0724, 0.487], ["O", "4e", 0.25, 0.616, 0.0596]], "relaxed_in": "r²SCAN", "starting_structure": "a measured one from the Crystallography Open Database", "before_relaxation": {"space_group": "Pmmn", "origin_choice": 2, "cell": {"a": 3.61, "b": 11.311, "c": 4.8}, "sites": [["Na", "2a", 0.25, 0.25, 0.1408], ["V", "4e", 0.25, 0.5979, 0.3922], ["O", "2b", 0.25, 0.75, 0.5195], ["O", "4e", 0.25, 0.073, 0.4877], ["O", "4e", 0.25, 0.6145, 0.058]]}}, "values": {"volume_Å3_per_atom": 12.13, "density_g_per_cm3": 3.51, "formation_energy_eV_per_atom": -2.57, "cohesive_energy_eV_per_atom": 5.65, "band_gap_eV": 0.87, "least_direct_gap_eV": 0.89, "magnetic_order": "antiferromagnetic", "net_spin_moment_μB_per_formula_unit": 0.0, "largest_atomic_spin_moment_μB": 0.36}, "measured": ["Measured at 295 K: a = 3.610 Å, b = 11.311 Å and c = 4.800 Å (Meetsma et al., Acta Crystallographica C, 1998; COD 2007864). The relaxed volume is 1.0% smaller. In the measured cell, the relaxed fractional coordinates put every atom within 0.02 Å of its measured place."], "notes_on_the_results": {"notes": ["Relaxed NaV₂O₅: space group Pmmn, 16 atoms in the primitive cell, 12.13 Å³ per atom, 3.51 g/cm³", "Neighbours: Na has 8 O (2 at 2.43, 4 at 2.53 and 2 at 2.61 Å). V has 5 O (1 at 1.61 and 4 at 1.81 to 1.98 Å) [VO₅ square pyramid]. O1 has 2 V at 1.81 Å (140° apart) and 2 Na at 2.43 Å. O2 has 3 V (2 at 1.91 and 1 at 1.98 Å) and 1 Na at 2.61 Å. O3 has 1 V at 1.61 Å and 2 Na at 2.53 Å. The shortest V–V distance is 3.04 Å, Na–V 3.35 Å and Na–Na 3.59 Å.", "Formation energy: −2.570 eV per atom, from bcc Na (space group Im-3m), bcc V (space group Im-3m) and O₂ molecules.", "Magnetism: antiferromagnetic, with no net moment. Spins are opposed in half of the V–V pairs at 3.04 Å and in none at 3.40 Å. The pairs that O bridges at over 140° are V–O–V at 3.40 Å (140°), all parallel. The moments within atomic spheres, whose radii are about 0.4 of each atom's shortest bond and so grow with it, are V ±0.36, O1 ±0.07, O3 ±0.05 μB.", "This is the lowest state found from 14 collinear starts. On the structure relaxed from parallel spins, rougher runs with fewer k-points give the states these energies in meV per V, by the share of V–V pairs that are opposed: this order (half at 3.05 Å, none at 3.40 Å, all at 3.59 Å, half at 4.74 Å and all at 4.81 Å), −11.6; half at 3.05 Å, none at 3.40 Å, all at 3.59 Å, half at 4.74 Å and none at 4.81 Å, −11.5; parallel, 0; none at 3.05 Å, none at 3.40 Å, none at 3.59 Å, all at 4.74 Å and all at 4.81 Å, +0.1; none at 3.05 Å, all at 3.40 Å, none at 3.59 Å, none at 4.74 Å and none at 4.81 Å, +86. With each relaxed and with the full k-points, this state lies 12.4 meV per V below parallel spins. The list leaves out further states, from +6.1 up. In the list, the state at +86 is a metal.", "Band gap (r²SCAN): 0.87 eV, indirect. The least direct gap is 0.89 eV. That is in the zone of the magnetic cell, which is twice as large as the crystal's primitive cell and folds its bands."]}, "run_times": {"this_calculation": ["r²SCAN single point, 11 runs: from 5 s (16 atoms, 64 k-points, light settings) to 39 s (16 atoms, 64 k-points, spin-polarised, light settings) on 4 vCPUs (AMD EPYC), summing to 4.3 min.", "r²SCAN single point, 8 runs (spin-polarised): from 9 s (32 atoms, 32 k-points, light settings) to 46 s (32 atoms, 108 k-points) on 16 vCPUs (AMD EPYC), summing to 2.4 min.", "r²SCAN relaxation, 2 runs (spin-polarised): 63 s (32 atoms, 48 k-points, 5 steps) and 89 s (16 atoms, 100 k-points, 10 steps) on 16 vCPUs (AMD EPYC).", "r²SCAN single point with band energies, 2 runs (32 atoms, 108 k-points, spin-polarised): 78 s (bands at 43 k-points) and 2.3 min (bands at 125 k-points) on 16 vCPUs (Intel Xeon).", "Together these used 2.6 vCPU-hours."]}}